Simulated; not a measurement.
{"formula": "BaPt5Au7", "space_group": "Imm2", "property": "relaxed structure and formation energy", "method": {"name": "r²SCAN", "program": "our DFT code", "known_error": "On alloys and other crystals with few anions or none in our tests, it missed measured formation enthalpies by 0.05 eV per atom and volumes by 1.5% on average. Its competing phases and elements may have used any of our builds. Put on one zero, their energies agreed within 0.13 meV per atom in nine of ten, but about one magnetic run in fifty ended in another state."}, "notes": ["A learned potential took the relaxation's first steps, and DFT finished it. No distortion of lower symmetry was looked for, except any that an order of spins or orbitals brings, so the crystal may be unstable against one.", "The values with spin–orbit coupling rest on a further run, with no atom moved. All the others leave it out. In our tests on six compounds, our DFT code and VASP differed by 0.01 eV per atom on average in the coupling's effect on the formation energy.", "The hull is built from a list of measured and predicted phases of these elements, in the same method. Most of those were relaxed by a learned potential and then loosely by DFT, which in a few left the potential's cell as it was.", "In our tests the cohesive energies of 22 transition metals missed by 0.4 eV per atom on average, and a compound carries its elements' errors in proportion.", "The states at the Fermi level are averaged over about 0.1 eV.", "A label such as Pt1 counts that element's sites, in the structure's order.", "The formation energy is relative to bcc Ba, fcc Pt and fcc Au.", "Our list of phases has no other structure of this formula, so none was compared."], "structure": {"cell": {"a": 5.507, "b": 9.374, "c": 9.397}, "sites": [["Ba", "2a", 0, 0, 0], ["Pt", "2b", 0, 0.5, 0.2566], ["Pt", "8e", 0.2504, 0.2477, 0.7519], ["Au", "2a", 0, 0, 0.3443], ["Au", "2a", 0, 0, 0.6613], ["Au", "2b", 0, 0.5, 0.727], ["Au", "4d", 0, 0.2786, 0.5013], ["Au", "4d", 0, 0.3461, -0.0009]], "relaxed_in": "r²SCAN", "before_relaxation": {"source": "a calculated one from the Alexandria database", "space_group": "Imm2", "cell": {"a": 5.579, "b": 9.433, "c": 9.486}, "sites": [["Ba", "2a", 0, 0, 0], ["Pt", "2b", 0, 0.5, 0.2616], ["Pt", "8e", 0.25, 0.2473, 0.7537], ["Au", "2a", 0, 0, 0.344], ["Au", "2a", 0, 0, 0.6599], ["Au", "2b", 0, 0.5, 0.7286], ["Au", "4d", 0, 0.2783, 0.5028], ["Au", "4d", 0, 0.3462, 0.0019]]}}, "values": {"formation_energy_eV_per_atom": -0.231, "energy_above_hull_meV_per_atom": 30, "cohesive_energy_eV_per_atom": 4.42, "band_gap_eV": 0.0, "states_at_fermi_level_per_eV_per_atom": 0.45, "unenhanced_sommerfeld_coefficient_mJ_per_K2_per_mol_of_atoms": 1.06, "density_g_per_cm3": 17.06, "volume_Å3_per_atom": 18.66, "magnetic_order": "none", "formation_energy_with_spin_orbit_eV_per_atom": -0.221, "band_gap_with_spin_orbit_eV": 0.0, "states_at_fermi_level_with_spin_orbit_per_eV_per_atom": 0.49, "dimensions_of_bonding": 3, "is_polar": true, "nearest_neighbours_Å": {"Pt–Pt": 2.7, "Pt–Au": 2.73, "Ba–Au": 3.18}, "neighbours": {"Ba": "10 Au at 3.18 to 3.48 Å and 10 Pt (4 at 3.57, 2 at 3.58 and 4 at 3.62 Å)", "Pt1": "4 Pt at 2.70 Å, 6 Au (2 at 2.82, 2 at 2.90 and 2 at 3.10 Å) and 2 Ba at 3.58 Å [distorted icosahedron]", "Pt2": "3 Pt (1 at 2.70, 1 at 2.75 and 1 at 2.76 Å), 7 Au at 2.73 to 2.88 Å and 2 Ba at 3.57 and 3.62 Å [icosahedron]", "Au1": "4 Pt at 2.87 Å, 9 Au (5 at 2.97 to 3.00 and 4 at 3.43 Å) and 1 Ba at 3.24 Å", "Au2": "6 Pt (4 at 2.83 and 2 at 2.90 Å), 7 Au (1 at 2.98, 2 at 3.01 and 4 at 3.46 Å) and 1 Ba at 3.18 Å", "Au3": "4 Pt at 2.75 Å, 6 Au (2 at 2.94 and 4 at 2.97 Å) and 2 Ba at 3.48 Å [distorted icosahedron]", "Au4": "5 Pt (2 at 2.73, 2 at 2.74 and 1 at 3.10 Å), 5 Au at 2.97 to 3.01 Å and 2 Ba at 3.45 Å [distorted icosahedron]", "Au5": "5 Pt (1 at 2.82, 2 at 2.86 and 2 at 2.88 Å), 8 Au (4 at 2.89 to 2.99 and 4 at 3.43 to 3.46 Å) and 1 Ba at 3.24 Å"}, "lowest_mixture_of_other_formulas": [{"formula": "Au", "share_of_atoms": 0.538}, {"formula": "BaPt5", "space_group": "P6/mmm", "share_of_atoms": 0.462, "formation_energy_eV_per_atom": -0.566, "structure_is_from": "the Materials Project"}], "energy_above_that_mixture_meV_per_atom": 30}, "notes_on_the_results": {"notes": ["No lower state came from starting with parallel spins."]}, "run_times": {"relaxation_and_ground_state": ["The learned potential PET-MAD, first guess at the structure, which DFT may not use (13 atoms): 10 s on 4 vCPUs (Intel Xeon).", "Our DFT code, r²SCAN single point, 2 runs (13 atoms): 16 s (160 k-points, light settings) and 19 s (45 k-points, spin-polarised) on 4 vCPUs (AMD EPYC).", "Our DFT code, r²SCAN single point, 3 runs (13 atoms): from 12 s (360 k-points) to 18 s (160 k-points, spin-polarised, light settings) on 16 vCPUs (AMD EPYC), summing to 46 s.", "Our DFT code, r²SCAN relaxation (13 atoms, 160 k-points, 5 steps): 22 s on 16 vCPUs (AMD EPYC).", "Our DFT code, r²SCAN single point with band energies (13 atoms, 180 k-points, bands at 145 k-points): 40 s on 16 vCPUs (Intel Xeon).", "Our DFT code, r²SCAN single point with density of states (13 atoms, 81 k-points, 648-point k-mesh for the density of states): 23 s on 16 vCPUs (AMD EPYC).", "Our DFT code, r²SCAN+SOC single point with density of states (13 atoms, 81 k-points, 648-point k-mesh for the density of states): 2.8 min on 16 vCPUs (Intel Xeon).", "Together these used 82 vCPU-minutes."]}}